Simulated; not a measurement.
{"formula": "CsLiCdBr4", "space_group": "P2_1/m", "property": "electric field gradients and quadrupole couplings", "method": {"name": "r²SCAN+rVV10", "program": "dft", "known_error": "In our tests on 74 crystals, 83 quadrupole couplings of various elements lay typically 10% from the measured ones, and within 25% four times in five, though small ones can be far off."}, "notes": ["The gradients are for atoms at rest. Vzz is the tensor's principal value of largest size. A coupling is the size of eQVzz/h, for the isotope's tabulated quadrupole moment Q (Stone, IAEA, INDC(NDS)-0833, 2021). A site's number counts its element's sites in the structure's order.", "The remaining notes are on the crystal's structure and ground state.", "The gap of a halide in r²SCAN+rVV10 is typically 25 to 35% too narrow, by our tests."], "caution": "Some of these results are doubtful; see the notes after them.", "values": {"sites": {"Cs": {"Vzz_1e21_V_per_m2": -2.98, "asymmetry": 0.12, "isotope": "133Cs", "quadrupole_coupling_size_MHz": 0.247, "highest_NQR_line_MHz": 0.053}, "Li": {"Vzz_1e21_V_per_m2": 0.027, "asymmetry": 0.83, "isotope": "7Li", "quadrupole_coupling_size_MHz": 0.026, "highest_NQR_line_MHz": 0.015}, "Cd": {"Vzz_1e21_V_per_m2": -10.7, "asymmetry": 0.76}, "Br1": {"Vzz_1e21_V_per_m2": 26.1, "asymmetry": 0.41, "Vzz_axis": "towards a neighbouring Cd", "isotope": "79Br", "quadrupole_coupling_size_MHz": 195, "highest_NQR_line_MHz": 100}, "Br2": {"Vzz_1e21_V_per_m2": 11.5, "asymmetry": 0.41, "Vzz_axis": "towards a neighbouring Cd", "isotope": "79Br", "quadrupole_coupling_size_MHz": 86.1, "highest_NQR_line_MHz": 44.2}, "Br3": {"Vzz_1e21_V_per_m2": 19.4, "asymmetry": 0.32, "Vzz_axis": "towards a neighbouring Cd", "isotope": "79Br", "quadrupole_coupling_size_MHz": 145, "highest_NQR_line_MHz": 73.8}}}, "structure": {"cell": {"a": 6.555, "b": 7.527, "c": 9.377, "beta": 103.91}, "sites": [["Cs", "2e", 0.234, 0.25, 0.072], ["Li", "2e", 0.3328, 0.25, 0.6763], ["Cd", "2e", 0.823, 0.25, 0.6301], ["Br", "2e", 0.4627, 0.25, 0.4486], ["Br", "2e", 0.6653, 0.25, 0.879], ["Br", "4f", 0.0993, -0.005, 0.7119]], "relaxed_in": "r²SCAN+rVV10", "starting_structure": "a calculated one from the Alexandria database"}, "ground_state": {"method": "r²SCAN+rVV10", "program": "dft", "energy_above_hull_meV_per_atom": 61, "magnetic_order": "none"}, "notes_on_the_results": {"notes": ["By Löwdin's projections, Br1's p orbital along the axis of Vzz holds 1.74 electrons, and the two across it 1.93 each on average; Br2's p orbital along the axis of Vzz holds 1.83 electrons, and the two across it 1.87 each on average; Br3's p orbital along the axis of Vzz holds 1.79 electrons, and the two across it 1.90 each on average. These counts move charge from anions to cations, so they compare only between sites with like neighbours, and to about 0.03 electron. In our tests an imbalance of under 0.2 electron followed the gradient poorly.", "Where the asymmetry is near 1, Vzz's sign and axis say little."]}, "run_times": {"this_property": ["r²SCAN+rVV10 single point with electric field gradients (14 atoms, 90 k-points): 9 s on 16 vCPUs (Intel Xeon).", "r²SCAN+rVV10 single point (14 atoms, 90 k-points): 26 s on 16 vCPUs (Intel Xeon).", "Together these used 9.3 vCPU-minutes."]}}